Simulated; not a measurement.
{"material": "Cmcm TiSi₂(010) on P-6m2 WN(10-12)", "family": "joints between two conductors", "design": {"substrate": "WN", "film": "TiSi2 Cmcm", "fit": 1}, "method": "One abrupt interface between two stoichiometric slabs in vacuum, at 0 K, with the film strained to the substrate. Indices are on the axes of each space group's standard setting. Each crystal was relaxed beforehand in r²SCAN+rVV10 in VASP. The learned potential PET-MAD ranked its faces and endings, and with D3 chose the arrangement, and but for magnetic metals and some other magnets set the film's thinning and inner displacements and each slab's far face, which DFT holds as they are. r²SCAN+rVV10 in our DFT code (PAW, 480 eV, dipole correction) relaxed up to 6 Å on each side of the interface, and the same atoms of each slab alone, for up to three pairs of endings. The values are those of the pair with the highest work of separation less the cost of its two cuts, which is the potential's less what the bare slabs gain in DFT. That pair's bare substrate is then looked up in a table, made once beforehand, of the slabs that this library's calculations relaxed for the same cut of that face. The lowest in the same cell and on the same k-mesh is taken, unless one on another mesh, or in a smaller cell that tiles this one, is clearly lower. Any with more paired anions is passed over. The table's slab is run as it stands, in this cell and on this k-mesh, and here it's 0.38 J/m² lower than the search's own. So the work of separation, the substrate's bare levels and the contact potential are that slab's. The bare film is the search's own, and may not be its lowest.", "check_against_measurements": {"summary": "The works were compared with published values for 30 pairs. The 6 pairs of solid elements, whose values rest on estimated surface energies, were 0.27 J/m² off (root mean square), but the 24 of a metal on a carbide, nitride or boride, mostly measured as liquid drops and then raised by 28% (the median by which the solid metals' calculated surface energies exceed their liquids' measured surface tensions), were 1.3 J/m² too high on average, and their differences hardly beat predicting none (1.15 against 1.26 J/m²). The work functions of 41 faces, nearly all of elements, were 0.31 eV off, and 0.11 eV too low on average. Works between other compounds, and the distance, are unchecked. About a fifth of the library was added after this comparison: most of its magnets, ordered alloys and semimetals, every crystal of over 24 atoms, and those with Pr, Nd or a noble gas.", "properties": {"work of separation": {"bar": "missed, with an error in a change of 1.18 J/m², against a bar of 0.45 and 1.44 for predicting no change", "least_change_taken_as_resolved": "1.45 J/m²"}, "contact potential": {"bar": "missed, with an error in a change of 0.41 eV, against a bar of 0.30 and 0.82 for predicting no change", "least_change_taken_as_resolved": "0.45 eV"}}}, "warnings": ["Nothing tests how far the two crystals would react in time, or whether this interface could be grown. Other faces, endings or oxygen contents can give very different values."], "caution": "Some of these results are doubtful; see the notes after them.", "substrate": {"formula": "WN", "space_group": "P-6m2", "lattice_lengths_A": [2.845, 2.845, 2.888], "face": "(10-12)", "cells_in_the_ending": 1, "outer_planes_before_relaxing": "W, N at 0.8 Å, W at 1.2 Å, N at 2.1 Å", "on_the_relaxed_bare_face": "each element's outermost atom lies at a depth of 0.0 Å for N and 0.9 Å for W", "bare_work_function_eV": 4.65}, "film": {"formula": "TiSi2", "space_group": "Cmcm", "lattice_lengths_A": [3.522, 13.501, 3.563], "face": "(010)", "cells_in_the_ending": 1, "outer_planes_before_relaxing": "Si₂, Ti at 2.0 Å, Si at 2.6 Å", "on_the_relaxed_bare_face": "each element's outermost atom lies at a depth of 0.0 Å for Si and 2.1 Å for Ti", "note": "The lattice lengths are the unstrained crystal's, and the bare levels the strained film's.", "bare_work_function_eV": null}, "fit": "5 cells of TiSi₂(010) on 4 of WN(10-12), with [10-2] along [5-4-1-3], in 65.0 Å² and 140 atoms; the film is strained by +2.2% and +1.3% in the plane and −0.8% along its normal", "values": {"work_of_separation_J_per_m2": null, "shortest_distance_across_A": 2.46, "contact_potential_eV": null}, "standard_errors": {}, "definitions": {"work_of_separation_J_per_m2": "The energy to part the interface into two relaxed slabs, with the film still strained.", "shortest_distance_across_A": "The shortest distance between an atom of the substrate and one of the film.", "contact_potential_eV": "The film's work function less the substrate's, on the bare faces that join."}, "search": ["WN ends, before relaxing and in one cell of its face, in W, N at 0.8 Å, W at 1.2 Å, N at 2.1 Å", "TiSi₂ ends, before relaxing and in one cell of its face, in Si₂, Ti at 2.0 Å, Si at 2.6 Å"], "other_endings": null, "bonding": "shortest distance across 2.46 Å (Si–W, the film's atom first); contacts within 1.17 times their covalent radii and 0.7 Å of both atoms' shortest: Si–W 41.5 per nm² at 2.46–3.13 Å", "structure": {"cell_A": [[5.69, 5.711, 0.0], [-5.69, 5.711, 0.0], [0.0, 0.0, 38.4]], "symbols": "N W N W N W N W N W N W N W N W N W N W N W N W N W N W N W N W N W N W N W N W N W N W N W N W N W N W N W N W N W N W N W N W N W N W N W N W N W N W N W N W Ti Si Si Ti Si Si Ti Si Si Ti Si Si Ti Si Si Ti Si Si Ti Si Si Ti Si Si Ti Si Si Ti Si Si Ti Si Si Ti Si Si Ti Si Si Ti Si Si Ti Si Si Ti Si Si Ti Si Si Ti Si Si Ti Si Si Ti Si Si", "substrate_atoms": 80, "positions_from_the_learned_potential_A": [[0.0, 10.49, 6.83], [-1.42, 9.36, 7.57], [-1.42, 7.27, 7.99], [-2.84, 5.87, 8.62], [0.0, 9.37, 9.2], [-1.42, 7.94, 9.97], [-1.42, 5.83, 10.3], [2.85, 4.41, 11.17], [0.0, 7.94, 11.59], [-1.42, 6.51, 12.41], [4.27, 4.36, 12.82], [2.84, 2.95, 13.64], [0.0, 6.52, 14.07], [4.27, 5.1, 14.91], [-1.44, 8.66, 15.33], [-2.87, 7.23, 16.1], [-0.02, 10.81, 16.46], [-1.5, 9.34, 17.46], [-1.48, 7.26, 17.6], [-2.88, 6.19, 18.94], [2.85, 4.77, 6.83], [1.43, 3.65, 7.57], [1.42, 1.55, 7.99], [0.0, 0.15, 8.62], [2.85, 3.66, 9.2], [1.43, 2.23, 9.97], [-4.27, 5.83, 10.3], [0.0, 4.41, 11.17], [-2.84, 7.94, 11.59], [-4.27, 6.51, 12.41], [1.42, 4.36, 12.82], [0.01, 2.95, 13.62], [-2.85, 6.52, 14.03], [1.45, 5.06, 14.94], [1.41, 2.97, 15.21], [0.0, 1.55, 16.07], [2.88, 5.17, 16.46], [1.58, 3.15, 18.66], [1.4, 1.42, 17.6], [-5.64, 5.74, 18.52], [-2.84, 4.77, 6.83], [1.43, 9.36, 7.57], [1.42, 7.27, 7.99], [0.0, 5.87, 8.62], [-2.84, 3.66, 9.2], [1.43, 7.94, 9.97], [1.42, 5.83, 10.3], [0.0, 10.12, 11.17], [2.84, 7.94, 11.59], [1.42, 6.51, 12.41], [-4.27, 4.36, 12.82], [-0.0, 8.66, 13.65], [2.85, 6.51, 14.05], [-4.3, 5.09, 14.87], [1.44, 8.66, 15.29], [0.01, 7.27, 16.13], [-2.91, 5.13, 16.36], [1.48, 9.4, 17.43], [1.52, 7.33, 17.58], [0.1, 5.26, 18.37], [0.0, 4.77, 6.83], [-1.42, 3.65, 7.57], [-1.42, 1.55, 7.99], [2.85, 5.87, 8.62], [0.0, 3.66, 9.2], [-1.42, 2.23, 9.97], [4.27, 5.83, 10.3], [-2.84, 4.41, 11.17], [0.0, 2.23, 11.59], [4.27, 6.51, 12.41], [-1.42, 4.36, 12.82], [-2.83, 2.94, 13.63], [-0.01, 0.81, 14.03], [-1.45, 5.06, 14.92], [-1.4, 2.97, 15.2], [2.9, 7.28, 16.08], [-0.02, 5.21, 16.38], [-1.62, 3.29, 18.58], [-1.38, 1.48, 17.65], [2.8, 5.92, 18.64], [1.6, 2.74, 31.57], [-0.67, 1.6, 31.4], [-0.1, 3.31, 29.68], [-4.65, 6.73, 29.06], [1.61, 2.74, 27.11], [-0.67, 1.6, 27.1], [-0.1, 3.31, 25.13], [-4.64, 6.72, 24.56], [-1.86, 3.89, 22.99], [-0.68, 1.61, 22.51], [-0.09, 3.33, 20.58], [1.0, 1.21, 20.54], [0.46, 10.73, 31.57], [-1.81, 9.59, 31.4], [4.45, 5.6, 29.68], [-0.1, 9.02, 29.06], [0.47, 10.74, 27.11], [-1.81, 9.59, 27.1], [4.45, 5.6, 25.13], [-0.09, 9.02, 24.54], [2.73, 6.17, 23.06], [-1.81, 9.57, 22.48], [4.47, 5.56, 20.63], [-0.09, 9.12, 19.65], [-0.67, 7.31, 31.57], [-2.95, 6.17, 31.4], [-2.38, 7.88, 29.68], [-1.24, 5.59, 29.06], [-0.67, 7.31, 27.11], [-2.95, 6.17, 27.1], [-2.38, 7.88, 25.13], [-1.26, 5.61, 24.54], [1.63, 2.74, 23.03], [-2.94, 6.18, 22.32], [-2.23, 8.17, 20.31], [-1.15, 5.5, 20.55], [-1.81, 3.88, 31.57], [1.6, 8.45, 31.4], [-3.52, 4.45, 29.68], [3.31, 7.88, 29.06], [-1.81, 3.88, 27.11], [1.61, 8.45, 27.1], [-3.51, 4.45, 25.13], [3.3, 7.9, 24.59], [0.5, 10.73, 22.94], [1.6, 8.45, 22.3], [-3.55, 4.11, 20.06], [3.34, 7.73, 20.56], [2.74, 6.16, 31.57], [0.47, 5.02, 31.4], [1.03, 6.74, 29.68], [2.17, 4.45, 29.06], [2.74, 6.17, 27.11], [0.47, 5.02, 27.1], [1.04, 6.74, 25.13], [2.18, 4.45, 24.61], [-0.68, 7.32, 22.96], [0.47, 5.03, 22.48], [1.04, 6.69, 20.44], [2.19, 4.51, 20.66]], "relaxed_positions_A": [[0.0, 10.49, 6.83], [-1.42, 9.36, 7.57], [-1.42, 7.27, 7.99], [-2.84, 5.87, 8.62], [0.0, 9.37, 9.2], [-1.42, 7.94, 9.97], [-1.42, 5.83, 10.3], [2.85, 4.41, 11.17], [0.0, 7.94, 11.59], [-1.42, 6.51, 12.41], [4.27, 4.36, 12.82], [2.83, 2.95, 13.64], [0.0, 6.49, 14.11], [4.28, 5.1, 14.9], [-1.44, 8.68, 15.33], [-2.86, 7.23, 16.09], [-0.02, 10.79, 16.48], [-1.5, 9.36, 17.48], [-1.48, 7.26, 17.6], [-2.88, 6.2, 18.96], [2.85, 4.77, 6.83], [1.43, 3.65, 7.57], [1.42, 1.55, 7.99], [0.0, 0.15, 8.62], [2.85, 3.66, 9.2], [1.43, 2.23, 9.97], [-4.27, 5.83, 10.3], [0.0, 4.41, 11.17], [-2.84, 7.94, 11.59], [-4.27, 6.51, 12.41], [1.42, 4.36, 12.82], [0.01, 2.95, 13.63], [-2.85, 6.49, 14.06], [1.45, 5.07, 14.94], [1.4, 2.99, 15.23], [-0.0, 1.56, 16.06], [2.9, 5.18, 16.44], [1.62, 3.19, 18.66], [1.4, 1.47, 17.6], [-5.67, 5.79, 18.52], [-2.84, 4.77, 6.83], [1.43, 9.36, 7.57], [1.42, 7.27, 7.99], [0.0, 5.87, 8.62], [-2.84, 3.66, 9.2], [1.43, 7.94, 9.97], [1.42, 5.83, 10.3], [0.0, 10.12, 11.17], [2.84, 7.94, 11.59], [1.42, 6.51, 12.41], [-4.27, 4.36, 12.82], [-0.01, 8.64, 13.65], [2.85, 6.5, 14.07], [-4.28, 5.1, 14.88], [1.43, 8.68, 15.31], [-0.0, 7.27, 16.15], [-2.92, 5.13, 16.38], [1.46, 9.38, 17.43], [1.51, 7.31, 17.58], [0.11, 5.26, 18.39], [0.0, 4.77, 6.83], [-1.42, 3.65, 7.57], [-1.42, 1.55, 7.99], [2.85, 5.87, 8.62], [0.0, 3.66, 9.2], [-1.42, 2.23, 9.97], [4.27, 5.83, 10.3], [-2.84, 4.41, 11.17], [0.0, 2.23, 11.59], [4.27, 6.51, 12.41], [-1.42, 4.36, 12.82], [-2.82, 2.95, 13.62], [-0.01, 0.77, 14.06], [-1.45, 5.07, 14.93], [-1.4, 3.0, 15.23], [2.89, 7.28, 16.08], [-0.01, 5.2, 16.39], [-1.63, 3.32, 18.59], [-1.37, 1.53, 17.64], [2.8, 6.0, 18.69], [1.62, 2.75, 31.59], [-0.66, 1.61, 31.43], [-0.09, 3.32, 29.71], [-4.64, 6.75, 29.09], [1.62, 2.75, 27.14], [-0.65, 1.61, 27.13], [-0.09, 3.32, 25.16], [-4.62, 6.73, 24.58], [-1.84, 3.9, 23.0], [-0.65, 1.62, 22.56], [-0.06, 3.33, 20.58], [1.01, 1.19, 20.57], [0.48, 10.75, 31.59], [-1.8, 9.61, 31.43], [4.46, 5.61, 29.71], [-0.09, 9.03, 29.09], [0.48, 10.75, 27.14], [-1.79, 9.61, 27.13], [4.47, 5.61, 25.16], [-0.07, 9.04, 24.57], [2.76, 6.18, 23.07], [-1.78, 9.59, 22.51], [4.49, 5.6, 20.66], [-0.08, 9.11, 19.63], [-0.66, 7.32, 31.59], [-2.93, 6.18, 31.43], [-2.36, 7.89, 29.71], [-1.23, 5.6, 29.09], [-0.65, 7.32, 27.14], [-2.93, 6.18, 27.13], [-2.36, 7.89, 25.16], [-1.25, 5.62, 24.58], [1.65, 2.75, 23.03], [-2.92, 6.19, 22.39], [-2.23, 8.21, 20.3], [-1.13, 5.52, 20.57], [-1.8, 3.89, 31.59], [1.62, 8.46, 31.43], [-3.5, 4.47, 29.71], [3.33, 7.89, 29.09], [-1.79, 3.89, 27.14], [1.62, 8.46, 27.13], [-3.5, 4.47, 25.16], [3.31, 7.91, 24.62], [0.51, 10.74, 22.94], [1.61, 8.48, 22.38], [-3.57, 4.11, 20.05], [3.36, 7.77, 20.59], [2.76, 6.18, 31.59], [0.48, 5.04, 31.43], [1.05, 6.75, 29.71], [2.19, 4.46, 29.09], [2.76, 6.18, 27.14], [0.48, 5.04, 27.13], [1.05, 6.75, 25.16], [2.19, 4.46, 24.64], [-0.67, 7.34, 22.98], [0.48, 5.04, 22.53], [1.04, 6.72, 20.48], [2.22, 4.55, 20.69]], "largest_force_eV_per_A": 0.04}, "notes_on_the_results": {"warnings": ["The joined cell has rearranged, moving an atom of W in WN by 1.3 Å, and another search could end elsewhere.", "The crystals have begun to react or mix, and the values include that. These atoms have lost at least half of their shortest bonds to their own crystal, and are bonded to the other: 2 W of WN (from N to Si).", "Alone, the slab of WN has rearranged, moving an atom of N by 1.6 Å. Its bare levels are that slab's, and the work is measured against it.", "The method joins the film to the table's slab again only where under 0.5 J/m² of work is left, so this joined cell is the search's own, and may not be the lowest. A lower one would have a higher work, and could have another line-up and dipole.", "The comparison with measurements had each search's own bare slabs and joined cell, so it doesn't test a work that is found this way."], "why_null": "Values of bare_work_function_eV, work_of_separation_J_per_m2, contact_potential_eV and other_endings that aren't known to be sound are left out."}, "run_times": ["structure search with the learned potential PET-MAD and D3 (140 atoms): 251 s on 16 vCPUs (Intel Xeon).", "r²SCAN+rVV10 relaxation of a slab in our DFT code, 7 runs (60 to 140 atoms): 37 to 205 s each on 16 vCPUs (AMD EPYC, Intel Xeon).", "r²SCAN+rVV10 single point of a slab in our DFT code, 7 runs (60 to 140 atoms): 42 to 231 s each on 16 vCPUs (Intel Xeon).", "r²SCAN+rVV10 single point of the table's slab in our DFT code (80 atoms): 97 s on 16 vCPUs (Intel Xeon)."]}